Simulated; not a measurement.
{"material": "monolayer phosphorene on Zr(10-10)", "family": "contacts to monolayer semiconductors", "design": {"channel": "phosphorene", "contact": "Zr", "face": "(10-10)"}, "system": "monolayer phosphorene on Zr(10-10)", "channel": "phosphorene", "contact": "Zr", "contact_structure": "hcp", "contact_face": "(10-10)", "method": "One unstrained sheet on a slab of the contact, relaxed in r²SCAN+rVV10 by our DFT code, with 0.1 eV of Gaussian smearing, from a structure that the learned potential PET-MAD had chosen and relaxed. The free sheet's HSE06 band edges, with spin–orbit shifts from r²SCAN in VASP, are placed by the electrostatic potential at the sheet's innermost atoms. The values are the cells' weighted mean.", "check_against_measurements": {"summary": "Against published spectra of 18 monolayers on clean conductors (such as those of Bruix et al.), hole barriers were 0.20 eV off (root mean square, and 0.64 at worst), and the change from one channel to another 0.13 eV off, while three monolayer transistors' electron barriers (Xing et al. and Liu et al.) were 0.16 to 0.63 eV under the calculated ones. The change from one contact to another is much less sure: in those spectra it was 0.23 eV off, no better than predicting no change (0.20), and in devices, mostly of thicker flakes that were calculated as one sheet, it was 0.34 eV off against 0.42, a gain that rests on one laboratory's series, with only 5 of 14 large calculated changes measured at half their size or more. One more measured contact gave no result, as its relaxation didn't settle. A later comparison, with one spectrum each of MoSSe, WSSe, PtTe₂, phosphorene, arsenene and PbI₂ (such as that of Sakano et al.), was worse: their hole barriers were 0.38 eV off (0.73 for phosphorene), and a change of channel 0.41 eV, against 0.73 for predicting none. Beyond those, only the dichalcogenides of Mo and W, PtSe₂, InSe and GaSe were compared. The other properties, the metallic compounds and most of the other contacts weren't.", "properties": {"electron barrier": {"bar": "missed, with an error of 0.23 eV in a change of contact in spectra, against 0.20 for predicting no change, though it met the bar in devices and, over all the spectra, for a change of channel", "least_change_taken_as_resolved": "0.45 eV"}, "hole barrier": {"bar": "missed, with an error of 0.23 eV in a change of contact in spectra, against 0.20 for predicting no change, though it met the bar in devices and, over all the spectra, for a change of channel", "least_change_taken_as_resolved": "0.45 eV"}}, "failed": {"a barrier's change between two contacts, against spectra": "an error in a change of 0.23 eV, against a bar of 0.40 and 0.20 for predicting no change, though it beat that against devices"}}, "limits": "This is an ideal, clean and static contact to an undoped sheet, unlike a metal that is evaporated straight onto one. The free sheet's edges are moved rigidly, which leaves out the contact's screening of the gap and the mixing of their states. Barriers read from transistors can be far lower. Only pure Fe, Co and Ni have spin, and no charge density wave is looked for, though a contact's free top layer can relax into one. The sheet can shift one thin slab's work function by up to about 0.3 eV.", "caution": "Some of these results are doubtful; see the notes after them.", "definitions": "The electron barrier is the sheet's conduction edge less the Fermi level, and the hole barrier the Fermi level less its valence edge. The spacing is between the two facing planes of atoms. The work of separation parts the two without letting either relax.", "free_sheet": {"structure": "black phosphorus", "lattice_A": [3.287, 4.587], "ionisation_energy_eV": 5.432, "electron_affinity_eV": 3.915}, "values": {"electron_barrier_eV": 0.95, "hole_barrier_eV": 0.567, "work_function_of_slab_underside_eV": 3.84, "vacuum_level_change_on_adding_sheet_eV": 0.748, "rigid_work_of_separation_J_per_m2": 5.752, "spacing_between_outer_planes_A": 1.457}, "cells": [{"contact_thickness": "6 planes", "contact_strains": [0.0282, -0.0194], "area_A2": 150.74, "weight": 0.5, "values": {"electron_barrier_eV": 0.95, "hole_barrier_eV": 0.567, "work_function_of_slab_underside_eV": 3.857, "vacuum_level_change_on_adding_sheet_eV": 0.733, "rigid_work_of_separation_J_per_m2": 5.74, "spacing_between_outer_planes_A": 1.458}, "largest_force_eV_per_A": 0.033, "structure_from_learned_potential": {"cell_A": [[6.573, 9.173, 0.0], [-13.147, 4.587, 0.0], [0.0, 0.0, 24.792]], "symbols": ["P", "P", "P", "P", "P", "P", "P", "P", "P", "P", "P", "P", "P", "P", "P", "P", "P", "P", "P", "P", "P", "P", "P", "P", "P", "P", "P", "P", "P", "P", "P", "P", "P", "P", "P", "P", "P", "P", "P", "P", "Zr", "Zr", "Zr", "Zr", "Zr", "Zr", "Zr", "Zr", "Zr", "Zr", "Zr", "Zr", "Zr", "Zr", "Zr", "Zr", "Zr", "Zr", "Zr", "Zr", "Zr", "Zr", "Zr", "Zr", "Zr", "Zr", "Zr", "Zr", "Zr", "Zr", "Zr", "Zr", "Zr", "Zr", "Zr", "Zr", "Zr", "Zr", "Zr", "Zr", "Zr", "Zr", "Zr", "Zr", "Zr", "Zr", "Zr", "Zr", "Zr", "Zr", "Zr", "Zr", "Zr", "Zr"], "positions_A": [[-4.764, 12.978, 17.515], [-3.005, 14.276, 17.792], [-3.242, 15.734, 16.171], [-4.854, 17.677, 14.269], [-1.594, 13.046, 16.561], [0.062, 14.526, 16.448], [0.546, 14.441, 14.287], [-1.147, 16.426, 16.178], [-1.395, 17.911, 17.791], [0.35, 19.211, 17.483], [0.309, 19.918, 15.313], [-1.203, 21.473, 15.325], [1.701, 13.41, 17.698], [3.634, 14.576, 17.484], [3.508, 16.204, 14.567], [1.662, 16.98, 15.466], [1.928, 17.703, 17.589], [3.603, 19.124, 17.442], [3.351, 19.902, 15.366], [1.851, 21.467, 15.343], [5.124, 8.493, 17.387], [6.802, 9.912, 17.561], [7.116, 10.605, 15.439], [5.331, 11.391, 14.517], [5.088, 12.917, 17.478], [7.017, 14.096, 17.672], [6.512, 15.331, 15.988], [5.224, 17.816, 14.641], [5.204, 17.671, 16.891], [6.824, 19.082, 17.32], [6.998, 20.024, 15.301], [4.274, 22.561, 14.402], [8.704, 13.045, 16.434], [10.353, 14.537, 16.543], [11.106, 14.167, 14.406], [8.245, 16.74, 15.275], [8.475, 17.626, 17.323], [10.046, 19.072, 16.808], [9.785, 18.855, 14.57], [8.781, 21.385, 15.993], [3.598, 7.39, 13.497], [-1.448, 10.978, 13.533], [0.588, 6.03, 13.457], [-4.269, 9.273, 13.475], [-2.198, 4.582, 14.95], [-0.071, -0.05, 13.447], [-7.063, 7.643, 13.686], [-4.942, 3.107, 13.452], [-10.434, 6.13, 13.674], [-6.926, 10.599, 12.56], [1.007, 9.156, 13.207], [3.24, 4.485, 12.326], [-1.738, 7.695, 12.278], [0.138, 3.08, 12.455], [-4.002, 12.363, 12.554], [-4.441, 6.137, 12.476], [-2.592, 1.464, 12.35], [-7.554, 4.71, 12.337], [5.113, 8.409, 10.66], [0.0, 11.466, 10.66], [2.191, 6.88, 10.66], [-2.922, 9.938, 10.66], [-0.73, 5.351, 10.66], [-11.686, 5.351, 10.66], [-5.843, 8.409, 10.66], [-3.652, 3.822, 10.66], [-8.764, 6.88, 10.66], [-5.478, 11.466, 9.665], [2.556, 9.938, 9.665], [-8.399, 9.938, 9.665], [-0.365, 8.409, 9.665], [1.826, 3.822, 9.665], [-9.13, 3.822, 9.665], [-3.287, 6.88, 9.665], [-1.096, 2.293, 9.665], [-6.208, 5.351, 9.665], [6.573, 9.173, 7.912], [-5.113, 3.058, 7.912], [3.652, 7.644, 7.912], [-1.461, 10.702, 7.912], [0.73, 6.115, 7.912], [-10.225, 6.115, 7.912], [-4.382, 9.173, 7.912], [-2.191, 4.586, 7.912], [-7.304, 7.644, 7.912], [-4.017, 12.231, 7.0], [-2.556, 1.529, 7.0], [-6.938, 10.702, 7.0], [1.096, 9.173, 7.0], [3.287, 4.586, 7.0], [-7.669, 4.586, 7.0], [-1.826, 7.644, 7.0], [0.365, 3.058, 7.0], [-4.747, 6.115, 7.0]]}, "structure_after_dft": {"cell_A": [[6.573, 9.173, 0.0], [-13.147, 4.587, 0.0], [0.0, 0.0, 24.792]], "symbols": ["P", "P", "P", "P", "P", "P", "P", "P", "P", "P", "P", "P", "P", "P", "P", "P", "P", "P", "P", "P", "P", "P", "P", "P", "P", "P", "P", "P", "P", "P", "P", "P", "P", "P", "P", "P", "P", "P", "P", "P", "Zr", "Zr", "Zr", "Zr", "Zr", "Zr", "Zr", "Zr", "Zr", "Zr", "Zr", "Zr", "Zr", "Zr", "Zr", "Zr", "Zr", "Zr", "Zr", "Zr", "Zr", "Zr", "Zr", "Zr", "Zr", "Zr", "Zr", "Zr", "Zr", "Zr", "Zr", "Zr", "Zr", "Zr", "Zr", "Zr", "Zr", "Zr", "Zr", "Zr", "Zr", "Zr", "Zr", "Zr", "Zr", "Zr", "Zr", "Zr", "Zr", "Zr", "Zr", "Zr", "Zr", "Zr"], "positions_A": [[-4.844, 13.116, 17.435], [-3.045, 14.361, 17.778], [-3.241, 15.794, 16.148], [-4.829, 17.711, 14.326], [-1.564, 13.143, 16.602], [0.114, 14.694, 16.576], [0.528, 14.505, 14.388], [-1.223, 16.552, 16.142], [-1.455, 18.024, 17.752], [0.211, 19.41, 17.426], [0.184, 20.094, 15.251], [-1.338, 21.641, 15.283], [1.94, 13.387, 17.685], [3.76, 14.711, 17.397], [3.321, 16.178, 14.64], [1.551, 17.108, 15.501], [1.852, 17.969, 17.55], [3.466, 19.46, 17.288], [3.137, 20.05, 15.15], [1.69, 21.693, 15.27], [4.984, 8.74, 17.3], [6.744, 10.114, 17.477], [7.117, 10.705, 15.354], [5.344, 11.461, 14.423], [5.22, 13.096, 17.37], [7.074, 14.338, 17.717], [6.485, 15.487, 15.985], [4.941, 17.923, 14.648], [5.01, 17.894, 16.931], [6.692, 19.293, 17.237], [6.731, 20.032, 15.181], [4.33, 22.684, 14.468], [8.639, 13.114, 16.532], [10.254, 14.652, 16.564], [11.026, 14.326, 14.431], [8.077, 16.922, 15.241], [8.357, 17.828, 17.269], [9.91, 19.282, 16.683], [9.5, 19.069, 14.436], [9.163, 21.807, 15.841], [3.523, 7.585, 13.42], [-1.575, 10.992, 13.406], [0.705, 6.087, 13.417], [-4.355, 9.218, 13.395], [-1.951, 4.749, 14.84], [-0.031, 0.009, 13.402], [-7.135, 7.727, 13.684], [-5.039, 3.007, 13.556], [-10.425, 6.179, 13.71], [-6.971, 10.659, 12.542], [0.757, 9.122, 13.13], [3.256, 4.531, 12.319], [-1.833, 7.546, 12.38], [0.211, 3.135, 12.406], [-3.952, 12.413, 12.569], [-4.534, 6.117, 12.477], [-2.558, 1.504, 12.32], [-7.54, 4.729, 12.357], [5.113, 8.409, 10.691], [0.0, 11.466, 10.691], [2.191, 6.88, 10.691], [-2.922, 9.938, 10.691], [-0.73, 5.351, 10.691], [-11.686, 5.351, 10.691], [-5.843, 8.409, 10.691], [-3.652, 3.822, 10.691], [-8.764, 6.88, 10.691], [-5.478, 11.466, 9.701], [2.556, 9.938, 9.701], [-8.399, 9.938, 9.701], [-0.365, 8.409, 9.701], [1.826, 3.822, 9.701], [-9.13, 3.822, 9.701], [-3.287, 6.88, 9.701], [-1.096, 2.293, 9.701], [-6.208, 5.351, 9.701], [6.573, 9.173, 7.95], [-5.113, 3.058, 7.95], [3.652, 7.644, 7.95], [-1.461, 10.702, 7.95], [0.73, 6.115, 7.95], [-10.225, 6.115, 7.95], [-4.382, 9.173, 7.95], [-2.191, 4.586, 7.95], [-7.304, 7.644, 7.95], [-4.017, 12.231, 7.055], [-2.556, 1.529, 7.055], [-6.938, 10.702, 7.055], [1.096, 9.173, 7.055], [3.287, 4.586, 7.055], [-7.669, 4.586, 7.055], [-1.826, 7.644, 7.055], [0.365, 3.058, 7.055], [-4.747, 6.115, 7.055]]}}, {"contact_thickness": "8 planes", "contact_strains": [0.0282, -0.0194], "area_A2": 150.74, "weight": 0.5, "values": {"electron_barrier_eV": 0.95, "hole_barrier_eV": 0.567, "work_function_of_slab_underside_eV": 3.822, "vacuum_level_change_on_adding_sheet_eV": 0.764, "rigid_work_of_separation_J_per_m2": 5.763, "spacing_between_outer_planes_A": 1.456}, "largest_force_eV_per_A": 0.035, "structure_from_learned_potential": {"cell_A": [[6.573, 9.173, 0.0], [-13.147, 4.587, 0.0], [0.0, 0.0, 27.51]], "symbols": ["P", "P", "P", "P", "P", "P", "P", "P", "P", "P", "P", "P", "P", "P", "P", "P", "P", "P", "P", "P", "P", "P", "P", "P", "P", "P", "P", "P", "P", "P", "P", "P", "P", "P", "P", "P", "P", "P", "P", "P", "Zr", "Zr", "Zr", "Zr", "Zr", "Zr", "Zr", "Zr", "Zr", "Zr", "Zr", "Zr", "Zr", "Zr", "Zr", "Zr", "Zr", "Zr", "Zr", "Zr", "Zr", "Zr", "Zr", "Zr", "Zr", "Zr", "Zr", "Zr", "Zr", "Zr", "Zr", "Zr", "Zr", "Zr", "Zr", "Zr", "Zr", "Zr", "Zr", "Zr", "Zr", "Zr", "Zr", "Zr", "Zr", "Zr", "Zr", "Zr", "Zr", "Zr", "Zr", "Zr", "Zr", "Zr", "Zr", "Zr", "Zr", "Zr", "Zr", "Zr", "Zr", "Zr", "Zr", "Zr", "Zr", "Zr", "Zr", "Zr", "Zr", "Zr", "Zr", "Zr"], "positions_A": [[-4.772, 13.025, 20.221], [-3.011, 14.321, 20.49], [-3.206, 15.76, 18.852], [-4.83, 17.696, 16.981], [-1.615, 13.05, 19.277], [0.047, 14.516, 19.159], [0.561, 14.461, 17.01], [-1.118, 16.451, 18.903], [-1.412, 17.938, 20.51], [0.324, 19.256, 20.215], [0.33, 19.934, 18.036], [-1.172, 21.494, 17.956], [1.629, 13.434, 20.416], [3.548, 14.607, 20.154], [3.477, 16.225, 17.292], [1.647, 17.019, 18.217], [1.895, 17.738, 20.343], [3.597, 19.135, 20.218], [3.362, 19.908, 18.14], [1.867, 21.484, 18.07], [5.123, 8.487, 20.03], [6.772, 9.937, 20.242], [7.139, 10.636, 18.133], [5.367, 11.43, 17.214], [4.982, 12.939, 20.196], [6.92, 14.109, 20.352], [6.444, 15.291, 18.64], [5.129, 17.828, 17.389], [5.169, 17.658, 19.649], [6.808, 19.049, 20.056], [6.946, 20.034, 18.047], [4.265, 22.57, 17.12], [8.692, 13.04, 19.15], [10.334, 14.546, 19.258], [11.117, 14.191, 17.126], [8.217, 16.758, 17.936], [8.446, 17.576, 20.01], [10.007, 19.036, 19.504], [9.699, 18.831, 17.272], [8.726, 21.356, 18.734], [3.598, 7.408, 16.167], [-1.479, 10.979, 16.264], [0.605, 6.027, 16.141], [-4.272, 9.304, 16.229], [-2.268, 4.579, 17.64], [-0.058, 0.002, 16.119], [-7.052, 7.668, 16.406], [-4.975, 3.089, 16.176], [-10.407, 6.156, 16.358], [-6.901, 10.627, 15.292], [0.93, 9.149, 15.911], [3.273, 4.498, 15.051], [-1.76, 7.678, 15.01], [0.173, 3.104, 15.158], [-4.011, 12.382, 15.302], [-4.443, 6.136, 15.193], [-2.595, 1.472, 15.111], [-7.548, 4.717, 15.074], [5.113, 8.409, 13.346], [0.0, 11.466, 13.346], [2.191, 6.88, 13.346], [-2.922, 9.938, 13.346], [-0.73, 5.351, 13.346], [-11.686, 5.351, 13.346], [-5.843, 8.409, 13.346], [-3.652, 3.822, 13.346], [-8.764, 6.88, 13.346], [-5.478, 11.466, 12.409], [2.556, 9.938, 12.409], [-8.399, 9.938, 12.409], [-0.365, 8.409, 12.409], [1.826, 3.822, 12.409], [-9.13, 3.822, 12.409], [-3.287, 6.88, 12.409], [-1.096, 2.293, 12.409], [-6.208, 5.351, 12.409], [6.573, 9.173, 10.519], [-5.113, 3.058, 10.519], [3.652, 7.644, 10.519], [-1.461, 10.702, 10.519], [0.73, 6.115, 10.519], [-10.225, 6.115, 10.519], [-4.382, 9.173, 10.519], [-2.191, 4.586, 10.519], [-7.304, 7.644, 10.519], [-4.017, 12.231, 9.657], [-2.556, 1.529, 9.657], [-6.938, 10.702, 9.657], [1.096, 9.173, 9.657], [3.287, 4.586, 9.657], [-7.669, 4.586, 9.657], [-1.826, 7.644, 9.657], [0.365, 3.058, 9.657], [-4.747, 6.115, 9.657], [-11.686, 5.351, 7.816], [-3.652, 3.822, 7.816], [5.113, 8.409, 7.816], [0.0, 11.466, 7.816], [2.191, 6.88, 7.816], [-8.764, 6.88, 7.816], [-2.922, 9.938, 7.816], [-0.73, 5.351, 7.816], [-5.843, 8.409, 7.816], [-9.13, 3.822, 7.0], [-1.096, 2.293, 7.0], [-5.478, 11.466, 7.0], [2.556, 9.938, 7.0], [-8.399, 9.938, 7.0], [-6.208, 5.351, 7.0], [-0.365, 8.409, 7.0], [1.826, 3.822, 7.0], [-3.287, 6.88, 7.0]]}, "structure_after_dft": {"cell_A": [[6.573, 9.173, 0.0], [-13.147, 4.587, 0.0], [0.0, 0.0, 27.51]], "symbols": ["P", "P", "P", "P", "P", "P", "P", "P", "P", "P", "P", "P", "P", "P", "P", "P", "P", "P", "P", "P", "P", "P", "P", "P", "P", "P", "P", "P", "P", "P", "P", "P", "P", "P", "P", "P", "P", "P", "P", "P", "Zr", "Zr", "Zr", "Zr", "Zr", "Zr", "Zr", "Zr", "Zr", "Zr", "Zr", "Zr", "Zr", "Zr", "Zr", "Zr", "Zr", "Zr", "Zr", "Zr", "Zr", "Zr", "Zr", "Zr", "Zr", "Zr", "Zr", "Zr", "Zr", "Zr", "Zr", "Zr", "Zr", "Zr", "Zr", "Zr", "Zr", "Zr", "Zr", "Zr", "Zr", "Zr", "Zr", "Zr", "Zr", "Zr", "Zr", "Zr", "Zr", "Zr", "Zr", "Zr", "Zr", "Zr", "Zr", "Zr", "Zr", "Zr", "Zr", "Zr", "Zr", "Zr", "Zr", "Zr", "Zr", "Zr", "Zr", "Zr", "Zr", "Zr", "Zr", "Zr"], "positions_A": [[-4.856, 13.094, 20.152], [-3.066, 14.349, 20.507], [-3.26, 15.786, 18.878], [-4.854, 17.688, 17.045], [-1.583, 13.134, 19.332], [0.087, 14.683, 19.299], [0.496, 14.51, 17.103], [-1.243, 16.543, 18.872], [-1.472, 18.019, 20.481], [0.199, 19.397, 20.142], [0.19, 20.066, 17.965], [-1.339, 21.609, 17.981], [1.911, 13.372, 20.401], [3.728, 14.697, 20.103], [3.308, 16.166, 17.363], [1.544, 17.103, 18.216], [1.843, 17.958, 20.268], [3.458, 19.449, 20.005], [3.134, 20.048, 17.864], [1.68, 21.686, 17.986], [4.969, 8.692, 20.009], [6.718, 10.076, 20.202], [7.093, 10.696, 18.086], [5.308, 11.438, 17.164], [5.201, 13.095, 20.089], [7.05, 14.346, 20.424], [6.469, 15.475, 18.674], [4.925, 17.922, 17.35], [4.996, 17.882, 19.628], [6.69, 19.27, 19.939], [6.741, 20.005, 17.881], [4.304, 22.658, 17.193], [8.615, 13.104, 19.252], [10.233, 14.641, 19.288], [11.005, 14.328, 17.153], [8.073, 16.919, 17.924], [8.34, 17.788, 19.967], [9.9, 19.245, 19.412], [9.493, 19.043, 17.161], [9.134, 21.807, 18.552], [3.524, 7.571, 16.116], [-1.575, 10.996, 16.119], [0.721, 6.078, 16.114], [-4.348, 9.212, 16.114], [-1.963, 4.737, 17.552], [-0.046, 0.007, 16.117], [-7.13, 7.75, 16.435], [-5.054, 3.016, 16.271], [-10.453, 6.155, 16.448], [-6.982, 10.656, 15.252], [0.754, 9.114, 15.805], [3.249, 4.5, 15.053], [-1.839, 7.518, 15.109], [0.175, 3.121, 15.139], [-3.982, 12.402, 15.274], [-4.541, 6.105, 15.208], [-2.588, 1.5, 15.046], [-7.575, 4.74, 15.089], [5.113, 8.409, 13.371], [0.0, 11.466, 13.371], [2.191, 6.88, 13.371], [-2.922, 9.938, 13.371], [-0.73, 5.351, 13.371], [-11.686, 5.351, 13.371], [-5.843, 8.409, 13.371], [-3.652, 3.822, 13.371], [-8.764, 6.88, 13.371], [-5.478, 11.466, 12.433], [2.556, 9.938, 12.433], [-8.399, 9.938, 12.433], [-0.365, 8.409, 12.433], [1.826, 3.822, 12.433], [-9.13, 3.822, 12.433], [-3.287, 6.88, 12.433], [-1.096, 2.293, 12.433], [-6.208, 5.351, 12.433], [6.573, 9.173, 10.593], [-5.113, 3.058, 10.593], [3.652, 7.644, 10.593], [-1.461, 10.702, 10.593], [0.73, 6.115, 10.593], [-10.225, 6.115, 10.593], [-4.382, 9.173, 10.593], [-2.191, 4.586, 10.593], [-7.304, 7.644, 10.593], [-4.017, 12.231, 9.668], [-2.556, 1.529, 9.668], [-6.938, 10.702, 9.668], [1.096, 9.173, 9.668], [3.287, 4.586, 9.668], [-7.669, 4.586, 9.668], [-1.826, 7.644, 9.668], [0.365, 3.058, 9.668], [-4.747, 6.115, 9.668], [-11.686, 5.351, 7.842], [-3.652, 3.822, 7.842], [5.113, 8.409, 7.842], [0.0, 11.466, 7.842], [2.191, 6.88, 7.842], [-8.764, 6.88, 7.842], [-2.922, 9.938, 7.842], [-0.73, 5.351, 7.842], [-5.843, 8.409, 7.842], [-9.13, 3.822, 6.975], [-1.096, 2.293, 6.975], [-5.478, 11.466, 6.975], [2.556, 9.938, 6.975], [-8.399, 9.938, 6.975], [-6.208, 5.351, 6.975], [-0.365, 8.409, 6.975], [1.826, 3.822, 6.975], [-3.287, 6.88, 6.975]]}}], "notes_on_the_results": {"notes": ["in the first cell, the contact's top atoms have rearranged, by up to 1.22 Å over the learned potential's relaxation and DFT's, while the slab's underside was held flat, so the barriers and the step in the vacuum level include any change that this makes in the contact", "in the first cell, the atoms of the sheet's lowest plane lie from 0.68 to 2.50 Å over the contact's top plane, and the barriers are means over places that differ by up to 0.42 eV", "in the second cell, the contact's top atoms have rearranged, by up to 1.21 Å over the learned potential's relaxation and DFT's, while the slab's underside was held flat, so the barriers and the step in the vacuum level include any change that this makes in the contact", "in the second cell, the atoms of the sheet's lowest plane lie from 0.68 to 2.51 Å over the contact's top plane, and the barriers are means over places that differ by up to 0.41 eV", "a bond in the sheet has changed by over 10%, so the barriers only say where the free sheet's edges would lie"]}, "run_times": ["starting structure from the learned potential PET-MAD, 2 runs (94 to 112 atoms): 88 to 94 s each on 16 vCPUs (AMD EPYC).", "r²SCAN+rVV10 relaxation in our DFT code (94 atoms): 1,635 s on 16 vCPUs (AMD EPYC).", "r²SCAN+rVV10 single point in our DFT code, 2 runs (94 to 112 atoms): 78 to 133 s each on 60 vCPUs (AMD EPYC).", "r²SCAN+rVV10 single points on the whole and its two parts in our DFT code (94 atoms): 254 s on 16 vCPUs (AMD EPYC).", "r²SCAN+rVV10 relaxation in our DFT code (112 atoms): 1,007 s on 60 vCPUs (AMD EPYC).", "r²SCAN+rVV10 single points on the whole and its two parts in our DFT code (112 atoms): 255 s on 60 vCPUs (AMD EPYC)."]}